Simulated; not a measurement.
{"formula": "ErAsTe", "space_group": "Pnma", "property": "infrared spectrum", "method": {"name": "r²SCAN, from the harmonic vibrations at Γ and the Born charges", "program": "our DFT code", "known_error": "In our tests of r²SCAN on 200 measured infrared and Raman lines of 41 crystals, half of the frequencies were within 1.6% and nine in ten within 7%, soft ones worst, but no intensity was compared with a measurement; none of those tests used our PAW files with 4f in the core."}, "notes": ["By symmetry, the optical modes are 6Ag + 3B1g + 6B2g + 3B3g, seen in Raman spectra alone; 5B1u + 2B2u + 5B3u, seen in infrared spectra alone; and 3Au, seen in neither.", "Only a few kinds of bond are examined in naming a mode's motion, so it may also stretch others.", "The lines are at their harmonic, transverse frequencies. Stability away from Γ wasn't calculated. Intensities are areas, averaged over directions and for a mole of the formula as it's written. A relative one has the largest as 100, and is null where symmetry forbids the line. Brackets give the direction of the field that is absorbed. Only the main shares of the kinetic energy are given.", "The values leave out spin–orbit coupling.", "The remaining notes are on the crystal's structure and ground state.", "Er is calculated as trivalent, with its 4f electrons held in the core, so their moment and levels are left out. Its PAW file is pslibrary's, regenerated with an added f projector that was set by agreement with VASP.", "The ground state's values with spin–orbit coupling are our DFT code's without it, plus the changes that VASP finds in r²SCAN, since our DFT code can't add it with our PAW files that hold 4f electrons in the core."], "caution": "The crystal's structure or ground state is in some doubt; see the notes after the results.", "values": {"infrared_active_lines": 12, "strongest_line_cm-1": 131, "its_intensity_km_per_mol": 154, "total_intensity_km_per_mol": 497, "highest_polar_longitudinal_frequency_cm-1": 173, "lines": [{"frequency_cm-1": 62, "symmetry": "B1g", "relative_intensity": null, "raman_active": true, "kinetic_energy": "Er 68%, Te 32%"}, {"frequency_cm-1": 68, "symmetry": "Ag", "relative_intensity": null, "raman_active": true, "kinetic_energy": "Er 69%, Te 29%"}, {"frequency_cm-1": 70, "symmetry": "B1u (∥ c)", "relative_intensity": 0, "raman_active": false, "kinetic_energy": "As 44%, Er 34%, Te 22%"}, {"frequency_cm-1": 78, "symmetry": "Au", "relative_intensity": null, "raman_active": false, "kinetic_energy": "As 59%, Er 39%"}, {"frequency_cm-1": 79, "symmetry": "B3u (∥ a)", "relative_intensity": 17, "raman_active": false, "kinetic_energy": "Er 59%, As 23%, Te 18%"}, {"frequency_cm-1": 83, "symmetry": "Ag", "relative_intensity": null, "raman_active": true, "kinetic_energy": "Er 64%, Te 33%"}, {"frequency_cm-1": 90, "symmetry": "B3g", "relative_intensity": null, "raman_active": true, "kinetic_energy": "Er 99%"}, {"frequency_cm-1": 93, "symmetry": "B3u (∥ a)", "relative_intensity": 0, "raman_active": false, "kinetic_energy": "As 63%, Te 32%"}, {"frequency_cm-1": 96, "symmetry": "Au", "relative_intensity": null, "raman_active": false, "kinetic_energy": "Er 47%, Te 33%, As 20%"}, {"frequency_cm-1": 102, "symmetry": "B2u (∥ b)", "relative_intensity": 0, "raman_active": false, "kinetic_energy": "As 80%"}, {"frequency_cm-1": 106, "symmetry": "B2g", "relative_intensity": null, "raman_active": true, "kinetic_energy": "Er 73%, Te 27%"}, {"frequency_cm-1": 106, "symmetry": "B1u (∥ c)", "relative_intensity": 0, "raman_active": false, "kinetic_energy": "As 43%, Er 36%, Te 21%"}, {"frequency_cm-1": 109, "symmetry": "Au", "relative_intensity": null, "raman_active": false, "kinetic_energy": "Te 65%, As 21%"}, {"frequency_cm-1": 110, "symmetry": "B2g", "relative_intensity": null, "raman_active": true, "kinetic_energy": "Te 70%, Er 29%"}, {"frequency_cm-1": 110, "symmetry": "B3u (∥ a)", "relative_intensity": 9, "raman_active": false, "kinetic_energy": "Te 61%, As 20%, Er 19%"}, {"frequency_cm-1": 120, "symmetry": "B3g", "relative_intensity": null, "raman_active": true, "kinetic_energy": "Te 100%"}, {"frequency_cm-1": 121, "symmetry": "Ag", "relative_intensity": null, "raman_active": true, "kinetic_energy": "Te 65%, Er 34%"}, {"frequency_cm-1": 124, "symmetry": "B2g", "relative_intensity": null, "raman_active": true, "kinetic_energy": "Er 61%, Te 33%"}, {"frequency_cm-1": 127, "symmetry": "B1u (∥ c)", "relative_intensity": 2, "raman_active": false, "kinetic_energy": "Te 73%, As 26%"}, {"frequency_cm-1": 131, "symmetry": "B2u (∥ b)", "relative_intensity": 100, "raman_active": false, "kinetic_energy": "Te 59%, Er 41%"}, {"frequency_cm-1": 132, "symmetry": "B3u (∥ a)", "relative_intensity": 78, "raman_active": false, "kinetic_energy": "Te 50%, Er 49%"}, {"frequency_cm-1": 136, "symmetry": "B1u (∥ c)", "relative_intensity": 57, "raman_active": false, "kinetic_energy": "Er 52%, Te 48%"}, {"frequency_cm-1": 136, "symmetry": "B1g", "relative_intensity": null, "raman_active": true, "kinetic_energy": "Te 66%, Er 31%"}, {"frequency_cm-1": 141, "symmetry": "Ag", "relative_intensity": null, "raman_active": true, "kinetic_energy": "Te 71%, Er 26%"}, {"frequency_cm-1": 144, "symmetry": "B2g", "relative_intensity": null, "raman_active": true, "kinetic_energy": "Te 70%, Er 29%"}, {"frequency_cm-1": 161, "symmetry": "B1u (∥ c)", "relative_intensity": 37, "raman_active": false, "kinetic_energy": "As 67%, Er 31%"}, {"frequency_cm-1": 166, "symmetry": "B3u (∥ a)", "relative_intensity": 24, "raman_active": false, "kinetic_energy": "As 73%, Er 23%"}, {"frequency_cm-1": 172, "symmetry": "B1g", "relative_intensity": null, "raman_active": true, "kinetic_energy": "As 97%", "motion": "stretches As–As"}, {"frequency_cm-1": 173, "symmetry": "B3g", "relative_intensity": null, "raman_active": true, "kinetic_energy": "As 99%", "motion": "stretches As–As"}, {"frequency_cm-1": 184, "symmetry": "Ag", "relative_intensity": null, "raman_active": true, "kinetic_energy": "As 95%"}, {"frequency_cm-1": 184, "symmetry": "B2g", "relative_intensity": null, "raman_active": true, "kinetic_energy": "As 94%"}, {"frequency_cm-1": 225, "symmetry": "B2g", "relative_intensity": null, "raman_active": true, "kinetic_energy": "As 99%", "motion": "stretches As–As"}, {"frequency_cm-1": 228, "symmetry": "Ag", "relative_intensity": null, "raman_active": true, "kinetic_energy": "As 97%", "motion": "stretches As–As"}]}, "structure": {"cell": {"a": 7.479, "b": 4.028, "c": 9.842}, "sites": [["Er", "4c", 0.2325, 0.25, 0.1583], ["As", "4c", 0.0969, 0.25, 0.4604], ["Te", "4c", 0.0835, 0.25, 0.851]], "relaxed_in": "r²SCAN", "starting_structure": "a measured one from the Crystallography Open Database"}, "ground_state": {"method": "r²SCAN", "program": "our DFT code", "energy_above_hull_meV_per_atom": 0, "magnetic_order_without_4f_moments": "none"}, "notes_on_the_results": {"notes": ["The Born charges, as means over directions and each element's atoms, are 3.58 for Er, −0.62 for As and −2.95 for Te. A line's dipole needn't follow from the mean Born charges, since their principal values run from −2.03 to 0.14 for As and from −3.52 to −1.95 for Te.", "The remaining notes are on the crystal's structure and ground state.", "Learned potentials relaxed some other structures of this formula and put them higher, and DFT didn't calculate them, so one may still be lower.", "The ground state's band edges weren't searched for again with spin–orbit coupling, so its gap with that may be too wide.", "Without spin–orbit coupling, a narrow gap in r²SCAN of a compound of Sb, Te, Hg or Tl can be too wide as well as too narrow."]}, "run_times": {"this_property": ["Our DFT code, r²SCAN DFPT Γ-point phonons, permittivity and Born charges with their ground state (12 atoms, 126 k-points, 2,640-point k-mesh for the field's response in a reduced basis): 21 min on 16 vCPUs (AMD EPYC).", "Our DFT code, r²SCAN DFPT permittivity and Born charges with their ground state (12 atoms, 540 k-points, 4,368-point k-mesh for the field's response in a reduced basis): 18 min on 32 vCPUs (AMD EPYC).", "Together these used 15 vCPU-hours."]}}